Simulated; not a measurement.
{"formula": "KHgAlF6", "space_group": "P-31c", "property": "band gap", "method": {"name": "HSE06, without phonons or spin–orbit coupling, but for the values that name the coupling", "program": "dft"}, "notes": ["The change that spin–orbit coupling makes to the gap is from HSE06 made self-consistent with it."], "structure": {"cell": {"a": 5.629, "c": 10.503}, "sites": [["K", "2b", 0, 0, 0], ["Hg", "2c", "1/3", "2/3", 0.25], ["Al", "2d", "2/3", "1/3", 0.25], ["F", "12i", 0.064, 0.4064, 0.6512]], "relaxed_in": "r²SCAN", "starting_structure": "a calculated one from the Alexandria database"}, "values": {"band_gap_eV": 5.28, "gap_type": "direct", "valence_top_at": "Γ", "conduction_bottom_at": "Γ", "least_direct_gap_eV": 5.28, "band_gap_with_spin_orbit_eV": 5.12, "least_direct_gap_with_spin_orbit_eV": 5.12}, "ground_state": {"method": "r²SCAN", "program": "dft", "energy_above_hull_meV_per_atom": 32, "band_gap_eV": 3.85, "band_gap_with_spin_orbit_eV": 3.68, "magnetic_order": "none"}, "notes_on_the_results": {"on_the_method": {"known_error": "In our tests on ten ionic halides to which it gave 4 to 6 eV, HSE06 was 1.1 to 2.6 eV narrower than the measured band gap."}}, "run_times": {"this_property": ["HSE06 single point, 2 runs (18 atoms): 9 s (18 k-points) and 20 s (32 k-points) on 16 vCPUs.", "HSE06+SOC single point (18 atoms, 18 k-points): 79 s on 16 vCPUs (Intel Xeon).", "Together these used 29 vCPU-minutes."]}}